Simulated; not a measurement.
{"formula": "Dy2Ti2O7", "space_group": "Fd-3m", "property": "Bader charges", "method": {"name": "r²SCAN, with Bader's analysis of the density", "program": "our DFT code", "known_error": "In our tests on ten compounds of lanthanides with 4f in the core, our DFT code's charge on the lanthanide was 0.03 to 0.08 e higher than VASP's, and no other element's differed by more."}, "notes": ["Sites are numbered by element in the order of the structure's list, and are given only where an element's atoms differ by 0.05 e or more.", "A Bader charge is not an oxidation state: in a salt it's usually smaller, and in an alloy it also counts how the atoms share the space.", "Our own script averages the atoms' charges, and gives any maximum of the density on a bond between two like atoms of a non-metal or metalloid to those atoms.", "The remaining notes are on the crystal's structure and ground state.", "A real form can lie above another if it is made at high pressure or temperature. DFT can also misrank two forms, as r²SCAN puts rutile above anatase, and hcp Co above bcc.", "Dy is calculated as trivalent, with its 4f electrons held in the core, so their moment and levels are left out. Its PAW file is pslibrary's, regenerated with an added f projector that was set by agreement with VASP.", "The gap in r²SCAN is usually too narrow, but the 4f levels that are left out, above all Pr's and Tb's, can really lie inside a wide gap, and make the real one narrower still."], "structure": {"origin_choice": 2, "cell": {"a": 10.085}, "sites": [["Dy", "16c", 0, 0, 0], ["Ti", "16d", 0.5, 0.5, 0.5], ["O", "8a", 0.125, 0.125, 0.125], ["O", "48f", 0.4199, 0.125, 0.125]], "relaxed_in": "r²SCAN", "starting_structure": "a calculated one from the Materials Project"}, "values": {"mean_charges_e": {"Dy": 2.23, "Ti": 2.39, "O": -1.32}, "charges_of_unlike_sites_e": {"O1": -1.42, "O2": -1.3}, "mean_basin_volumes_Å3": {"Dy": 13.1, "Ti": 6.8, "O": 12.6}}, "ground_state": {"method": "r²SCAN", "program": "our DFT code", "energy_above_hull_meV_per_atom": 14, "magnetic_order_without_4f_moments": "none"}, "notes_on_the_results": {"notes": ["The remaining notes are on the crystal's structure and ground state.", "The crystal lies 14 meV per atom above another structure of this formula, one from the Materials Project in space group P2_1."]}, "run_times": {"this_property": ["Our DFT code, r²SCAN single point with Bader charges (22 atoms, 6×6×6 k-mesh): 31 s on 4 vCPUs (AMD EPYC)."]}}